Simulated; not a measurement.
{"series": "Si(CH3)(OC(CH3)(CHC(CH3)(O)))* → SiOC(CH3)(CHC(CH3)(O))* + CH3*, on the clean faces of conductors", "what_changes": "the face", "about": "These values are gathered from the members' own records, and the series may have further members that aren't given here. A pair of members is compared in the methods that have both. The methods disagree on it if two put it in opposite orders, each by more than any stated margin, and it's otherwise too close to tell if one is within that margin. Signs are counted likewise. A percentage is null where the mean size is within the margin. Agreement between methods doesn't show that they're right.", "quantities": [{"quantity": "the reaction's energy, in eV", "methods_and_checks": ["Plane-wave PAW DFT. rev-vdW-DF2 made the structures and vibrations, from starts that learned potentials proposed, and r²SCAN+rVV10, optB88-vdW and RPBE are single points on those structures. optB88-vdW is close kin to rev-vdW-DF2, so their agreement shows little, and RPBE has no dispersion, so it binds large fragments too weakly. A star marks what is adsorbed. Each fragment is alone in its cell on a clean face, where a film that grows is crowded and rough. Energies are electronic, with no zero-point energy unless they say so. Against 9 binding energies of H, O and small molecules on Ru, Rh and Ir, derived from measurements, the mean absolute error was 0.33 eV (29% of the mean size) in rev-vdW-DF2, 0.49 (43%) in r²SCAN+rVV10, 0.33 (29%) in optB88-vdW and 0.29 (25%) in RPBE. In rev-vdW-DF2, all of them were too strong. RPBE's error is mostly that of NH₃ and two alkanes, which it binds too weakly or not at all. In rev-vdW-DF2, 7 differences between them of over 0.2 eV (0.61 on average) were 25% off, and 100% had the right sign. So rev-vdW-DF2 missed our pass mark (0.2 eV and 25%, with differences under 50% off and 85% right in sign). Trends between faces are barely tested. No measured case had a halogen, a precursor or a large ligand, or was on Mo or a compound."], "members": [{"member": "Co(0001)", "rev-vdW-DF2": 0.68, "r²SCAN+rVV10": 0.8, "optB88-vdW": 0.68, "RPBE": 0.63}, {"member": "Cu(111)", "rev-vdW-DF2": 1.1, "r²SCAN+rVV10": 1.03, "optB88-vdW": 1.19, "RPBE": 0.94}, {"member": "Ir(111)", "rev-vdW-DF2": 0.69, "r²SCAN+rVV10": 0.69, "optB88-vdW": 0.72, "RPBE": 0.89}, {"member": "Mo(110)", "rev-vdW-DF2": 0.22, "r²SCAN+rVV10": 0.21, "optB88-vdW": 0.36, "RPBE": 0.61}, {"member": "Ni(111)", "rev-vdW-DF2": 0.61, "r²SCAN+rVV10": 0.65, "optB88-vdW": 0.72, "RPBE": 0.85}, {"member": "Pt(111)", "rev-vdW-DF2": 0.62, "r²SCAN+rVV10": 0.58, "optB88-vdW": 0.65, "RPBE": 0.72}, {"member": "Ru(0001)", "rev-vdW-DF2": 0.34, "r²SCAN+rVV10": 0.35, "optB88-vdW": 0.49, "RPBE": 0.6}], "agreement": {"margin": 0.05, "all methods but RPBE": {"on_each_member's_sign": {"agree": 7, "disagree": 0}, "on_each_pair's_order": {"agree": 16, "disagree": 0, "too_close_to_tell": 5}}, "all methods": {"on_each_member's_sign": {"agree": 7, "disagree": 0}, "on_each_pair's_order": {"agree": 12, "disagree": 3, "too_close_to_tell": 6}}, "r²SCAN+rVV10 against rev-vdW-DF2": {"on_each_member's_sign": {"agree": 7, "disagree": 0}, "on_each_pair's_order": {"agree": 18, "disagree": 0, "too_close_to_tell": 3}, "mean_difference": 0.00714, "mean_absolute_difference_as_percent_of_the_mean_size": 6.8, "mean_absolute_difference_in_changes_between_members_as_percent_of_their_mean_size": 22.0}, "optB88-vdW against rev-vdW-DF2": {"on_each_member's_sign": {"agree": 7, "disagree": 0}, "on_each_pair's_order": {"agree": 16, "disagree": 0, "too_close_to_tell": 5}, "mean_difference": 0.0786, "mean_absolute_difference_as_percent_of_the_mean_size": 12.9, "mean_absolute_difference_in_changes_between_members_as_percent_of_their_mean_size": 22.0}, "RPBE against rev-vdW-DF2": {"on_each_member's_sign": {"agree": 7, "disagree": 0}, "on_each_pair's_order": {"agree": 12, "disagree": 2, "too_close_to_tell": 7}, "mean_difference": 0.14, "mean_absolute_difference_as_percent_of_the_mean_size": 32.9, "mean_absolute_difference_in_changes_between_members_as_percent_of_their_mean_size": 70.7}}}, {"quantity": "the barrier, as the rise from the reactants to the highest of them, the top and the products, in eV", "methods_and_checks": ["Plane-wave PAW DFT. rev-vdW-DF2 made the structures and vibrations, from starts that learned potentials proposed, and r²SCAN+rVV10, optB88-vdW and RPBE are single points on those structures. optB88-vdW is close kin to rev-vdW-DF2, so their agreement shows little, and RPBE has no dispersion, so it binds large fragments too weakly. A star marks what is adsorbed. Each fragment is alone in its cell on a clean face, where a film that grows is crowded and rough. Energies are electronic, with no zero-point energy unless they say so. Against 15 barriers of small molecules on Ru, Rh, Ir and NiAl, derived from measurements (three are those of functionals that match molecular beams, one of them RPBE), the mean absolute error was 0.41 eV (46% of the mean size) in rev-vdW-DF2, 0.50 (55%) in r²SCAN+rVV10, 0.35 (39%) in optB88-vdW and 0.16 (18%) in RPBE. On average rev-vdW-DF2 put the 7 from the gas 0.56 eV (77%) too low, the 5 splittings on the surface 0.29 eV (31%) too low and the 3 recombinations 0.28 eV (22%) too high. In rev-vdW-DF2, 29 differences between them of over 0.2 eV (0.87 on average) were 58% off, and 86% had the right sign. So rev-vdW-DF2 missed our pass mark (0.2 eV and 25%, with differences under 50% off and 85% right in sign). RPBE met it. Trends between faces are barely tested. No measured case had a halogen, a precursor or a large ligand, or was on Mo or a silicide."], "members": [{"member": "Co(0001)", "r²SCAN+rVV10": 2.17, "optB88-vdW": 1.73, "RPBE": 1.84}, {"member": "Cu(111)", "rev-vdW-DF2": 1.47, "r²SCAN+rVV10": 1.6, "optB88-vdW": 1.48, "RPBE": 1.18}, {"member": "Ir(111)", "rev-vdW-DF2": 1.1, "r²SCAN+rVV10": 1.11, "optB88-vdW": 1.12, "RPBE": 1.21}, {"member": "Mo(110)", "rev-vdW-DF2": 1.2, "r²SCAN+rVV10": 1.38, "optB88-vdW": 1.23, "RPBE": 1.51}, {"member": "Ni(111)", "rev-vdW-DF2": 1.47, "r²SCAN+rVV10": 1.59, "optB88-vdW": 1.43, "RPBE": 1.46}, {"member": "Pt(111)", "rev-vdW-DF2": 1.34, "r²SCAN+rVV10": 1.26, "optB88-vdW": 1.48, "RPBE": 1.6}, {"member": "Ru(0001)", "rev-vdW-DF2": 1.42, "r²SCAN+rVV10": 1.44, "optB88-vdW": 1.47, "RPBE": 1.7}]}]}